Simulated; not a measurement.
{"material": "amorphous Y₀.₈Be₀.₂O₁.₄ on Si", "family": "amorphous insulators on silicon, germanium and other cubic channels", "design": {"channel": "Si", "host": "Y", "guest": "Be", "share": 0.2, "nitrogen": 0}, "what": "one periodic stack of amorphous Y₀.₈Be₀.₂O₁.₄ and Si(001), with two interfaces", "formula": "Be10Y40O86Si88", "method": "A stack is periodic, with two abrupt interfaces on Si(001), and has no native oxide, interlayer, hydrogen or fixed charge. The insulator has just enough extra anions to take the electrons of the faces' cut bonds. The insulator was melted and quenched between the faces by the learned potential PET-MAD, with every mass set to 25 u, under restraints that keep the channel whole, its back bonds free of anions, the anions apart and the film unpolarised. Then r²SCAN relaxed it for up to about eight steps at one k-point, with the channel's inner planes held, and lined up the two sides by the potentials at their atoms. The insulator's edges are medians over 6 cells of the glass alone, which PET-MAD quenched and r²SCAN relaxed. They are from PBE0 with 1/ε∞ of exact exchange, in one snapshot of PET-MAD's zero-point and 300 K vibrations. The channel's edges are HSE06's at r²SCAN's lattice, with the valence edge raised as spin–orbit coupling raises r²SCAN's. The code is our DFT code, but for the channel's lattice and spin–orbit shift and the glass's ε∞, which are VASP's.", "check_against_measurements": {"summary": "This method failed its check, against internal photoemission from one group on 12 channels and photoemission from seven groups on silicon. Between channels, a change in the insulator's conduction edge over the channel's valence edge was 0.68 eV off (root mean square), where 0.5 was allowed and predicting no change gives 0.70. A change of insulator was 0.69 eV off for electrons, against 0.64, and 0.87 for holes, against 0.92. Without silica, both were about twice as far off as predicting no change. Against internal photoemission, the conduction edges of insulators other than silica lay 0.5 eV too low on silicon, on average, and 0.5 eV too high on germanium. Barriers for holes were 0.7 eV too high on average, and Al₂O₃'s and HfO₂'s on silicon 0.9 to 2.3 eV too high. Nine of the alloy channels weren't compared, SiGe among them. The channel's gap, which the barrier for electrons subtracts, is unchecked, as are the density, the permittivity and the bonds.", "properties": {}}, "caveats": ["The potential feels no long-range field, and it sets where the ions near the interface end up, and so the interface's dipole. Melting eight pairs again in r²SCAN moved their mean barriers by up to 0.7 eV, and the standard errors leave that out.", "A stack has a gap if r²SCAN gives it over 0.3 eV at its one k-point. The others are averaged in, and the mean is unsound if they are the majority.", "By our own rule, a cell is partly crystallised if its cations' strongest Bragg peak is over half a perfect crystal's. Glassy ones have 0.15 to 0.4 of it, and some lie between.", "The hybrid's gaps of these glasses can miss those of real films by about 2 eV either way. Silica's is 9.9 eV against a measured 8.9 (Afanas'ev and Stesmans, 2000)."], "against_photoemission": "This very pair wasn't compared. In the check's Y₂O₃ on Si, the insulator's conduction edge over the channel's valence edge is 0.13 eV below the median of 2 series of measurements (whose values span 0.4 eV), and the barrier for holes is 0.14 eV below the median of 2 series of measurements (whose values span 0.8 eV). This design may miss by another amount.", "this_stack": {"electron_barrier_ev": 2.005, "hole_barrier_ev": 2.901, "r2scan_gap_at_one_k_point_ev": 1.199}, "mean_of_all_stacks": {"electron_barrier_ev": 2.03, "hole_barrier_ev": 2.875, "percent_with_a_gap": 90.0}, "partly_crystallised": false, "strongest_bragg_peak_of_the_cations": 0.235, "mean_atom_of_the_channel_faces": {"bonds_to_insulator_anions": 2.0, "bonds_to_insulator_cations": 0.0, "bonds_along_the_face": 0.0, "share_with_under_four_bonds": 0.0}, "largest_force_left_ev_angstrom": 0.395, "quench_ps": 13.8, "structure_from_learned_potential": {"lattice_angstrom": [[10.88, 0.0, 0.0], [0.0, 10.88, 0.0], [0.0, 0.0, 31.35]], "sites_fractional": [["Si", 0.0198, 0.0348, 0.4342], ["Si", 0.2404, 0.2326, 0.4365], ["Si", 0.0095, 0.5301, 0.4392], ["Si", 0.2386, 0.7151, 0.4391], ["Si", 0.5244, 0.0324, 0.437], ["Si", 0.7357, 0.244, 0.4361], ["Si", 0.5184, 0.5139, 0.4324], ["Si", 0.7214, 0.7275, 0.4359], ["Si", 0.1228, 0.3801, 0.3968], ["Si", 0.3787, 0.1279, 0.3911], ["Si", 0.131, 0.8756, 0.3974], ["Si", 0.374, 0.621, 0.3902], ["Si", 0.63, 0.3778, 0.39], ["Si", 0.8729, 0.131, 0.3912], ["Si", 0.6239, 0.8797, 0.3943], ["Si", 0.872, 0.6302, 0.392], ["Si", 0.0018, 0.2559, 0.349], ["Si", 0.2514, 0.9979, 0.3492], ["Si", 0.0024, 0.7554, 0.3497], ["Si", 0.247, 0.4965, 0.3482], ["Si", 0.5016, 0.253, 0.3472], ["Si", 0.7505, 0.9993, 0.3484], ["Si", 0.4984, 0.7542, 0.3486], ["Si", 0.7548, 0.502, 0.347], ["Si", 0.125, 0.125, 0.3037], ["Si", 0.375, 0.375, 0.3037], ["Si", 0.125, 0.625, 0.3037], ["Si", 0.375, 0.875, 0.3037], ["Si", 0.625, 0.125, 0.3037], ["Si", 0.875, 0.375, 0.3037], ["Si", 0.625, 0.625, 0.3037], ["Si", 0.875, 0.875, 0.3037], ["Si", 0.0, 0.0, 0.2603], ["Si", 0.25, 0.25, 0.2603], ["Si", 0.0, 0.5, 0.2603], ["Si", 0.25, 0.75, 0.2603], ["Si", 0.5, 0.0, 0.2603], ["Si", 0.75, 0.25, 0.2603], ["Si", 0.5, 0.5, 0.2603], ["Si", 0.75, 0.75, 0.2603], ["Si", 0.125, 0.375, 0.2169], ["Si", 0.375, 0.125, 0.2169], ["Si", 0.125, 0.875, 0.2169], ["Si", 0.375, 0.625, 0.2169], ["Si", 0.625, 0.375, 0.2169], ["Si", 0.875, 0.125, 0.2169], ["Si", 0.625, 0.875, 0.2169], ["Si", 0.875, 0.625, 0.2169], ["Si", 0.0, 0.25, 0.1735], ["Si", 0.25, 0.0, 0.1735], ["Si", 0.0, 0.75, 0.1735], ["Si", 0.25, 0.5, 0.1735], ["Si", 0.5, 0.25, 0.1735], ["Si", 0.75, 0.0, 0.1735], ["Si", 0.5, 0.75, 0.1735], ["Si", 0.75, 0.5, 0.1735], ["Si", 0.125, 0.125, 0.1301], ["Si", 0.375, 0.375, 0.1301], ["Si", 0.125, 0.625, 0.1301], ["Si", 0.375, 0.875, 0.1301], ["Si", 0.625, 0.125, 0.1301], ["Si", 0.875, 0.375, 0.1301], ["Si", 0.625, 0.625, 0.1301], ["Si", 0.875, 0.875, 0.1301], ["Si", 0.003, 0.9973, 0.0844], ["Si", 0.2494, 0.2515, 0.0853], ["Si", 0.0064, 0.494, 0.0858], ["Si", 0.248, 0.7527, 0.0851], ["Si", 0.5033, 0.996, 0.0884], ["Si", 0.7556, 0.2442, 0.089], ["Si", 0.4989, 0.5007, 0.0864], ["Si", 0.7528, 0.7467, 0.0868], ["Si", 0.1295, 0.3716, 0.0374], ["Si", 0.3819, 0.1243, 0.0465], ["Si", 0.1283, 0.8784, 0.0375], ["Si", 0.3727, 0.6241, 0.042], ["Si", 0.6328, 0.3716, 0.0483], ["Si", 0.8734, 0.1216, 0.0425], ["Si", 0.6245, 0.8679, 0.0444], ["Si", 0.8786, 0.6207, 0.0445], ["Si", 0.9761, 0.2629, 0.9973], ["Si", 0.2884, 0.9895, 0.9987], ["Si", 0.013, 0.7259, 0.999], ["Si", 0.2353, 0.524, 0.9942], ["Si", 0.5296, 0.2299, 0.0064], ["Si", 0.7249, 0.0113, 0.0018], ["Si", 0.4827, 0.7659, 0.9997], ["Si", 0.7718, 0.4724, 0.0042], ["Y", 0.5042, 0.4886, 0.9329], ["Y", 0.3569, 0.8824, 0.5259], ["O", 0.0199, 0.0617, 0.8796], ["O", 0.5684, 0.9274, 0.6009], ["O", 0.9916, 0.2918, 0.5273], ["Y", 0.3489, 0.0686, 0.8014], ["Y", 0.5456, 0.3363, 0.7909], ["Y", 0.2027, 0.9916, 0.8931], ["O", 0.0522, 0.2192, 0.8084], ["Be", 0.1386, 0.8146, 0.8128], ["Y", 0.0672, 0.2636, 0.8856], ["O", 0.4799, 0.3609, 0.8781], ["Y", 0.0349, 0.5818, 0.7968], ["Be", 0.8863, 0.3885, 0.5099], ["O", 0.9437, 0.5064, 0.4856], ["O", 0.3396, 0.8817, 0.6733], ["O", 0.0439, 0.7587, 0.844], ["O", 0.3477, 0.2862, 0.7988], ["O", 0.6408, 0.1035, 0.886], ["Y", 0.7896, 0.4576, 0.8927], ["O", 0.1934, 0.6796, 0.6561], ["O", 0.2671, 0.8589, 0.5966], ["Y", 0.687, 0.3512, 0.5954], ["Y", 0.8478, 0.6697, 0.5333], ["Y", 0.5433, 0.5201, 0.6969], ["O", 0.1707, 0.9592, 0.5196], ["O", 0.1546, 0.7382, 0.772], ["O", 0.9479, 0.752, 0.9534], ["Y", 0.832, 0.0823, 0.9048], ["O", 0.7936, 0.2924, 0.4812], ["Y", 0.0833, 0.6605, 0.9056], ["Y", 0.1978, 0.9057, 0.7251], ["O", 0.3803, 0.8645, 0.7667], ["Y", 0.1662, 0.1623, 0.532], ["Y", 0.6411, 0.9749, 0.8318], ["O", 0.1218, 0.6257, 0.4504], ["O", 0.5259, 0.7173, 0.9522], ["O", 0.8777, 0.3763, 0.9862], ["O", 0.5309, 0.5482, 0.7763], ["Y", 0.8652, 0.3626, 0.6909], ["O", 0.0043, 0.2018, 0.9517], ["Y", 0.7946, 0.6527, 0.6406], ["O", 0.2606, 0.2086, 0.8797], ["O", 0.9565, 0.0033, 0.4808], ["O", 0.4046, 0.9845, 0.8681], ["O", 0.3006, 0.2508, 0.484], ["Y", 0.658, 0.6285, 0.821], ["Be", 0.8943, 0.7601, 0.8454], ["O", 0.8296, 0.8872, 0.8653], ["O", 0.8326, 0.4561, 0.5557], ["Y", 0.0645, 0.8611, 0.5929], ["O", 0.8704, 0.6414, 0.8807], ["Be", 0.042, 0.9127, 0.5074], ["O", 0.8298, 0.231, 0.6384], ["Y", 0.425, 0.1824, 0.7002], ["O", 0.6027, 0.7981, 0.8613], ["Be", 0.2748, 0.789, 0.6417], ["O", 0.5084, 0.3412, 0.7244], ["O", 0.2252, 0.8001, 0.9091], ["Y", 0.7082, 0.0776, 0.7399], ["O", 0.1251, 0.1371, 0.45], ["O", 0.543, 0.1196, 0.7853], ["O", 0.6161, 0.6223, 0.4468], ["O", 0.8665, 0.2779, 0.8779], ["O", 0.8156, 0.9783, 0.6857], ["Y", 0.6867, 0.0719, 0.6313], ["O", 0.0021, 0.0607, 0.5768], ["O", 0.386, 0.8766, 0.9894], ["O", 0.0241, 0.4813, 0.6487], ["O", 0.7152, 0.7297, 0.5829], ["Y", 0.51, 0.8369, 0.7139], ["O", 0.2134, 0.4929, 0.7925], ["O", 0.0566, 0.2826, 0.6936], ["O", 0.7171, 0.4706, 0.6548], ["Be", 0.9543, 0.9653, 0.6947], ["O", 0.6294, 0.5779, 0.8884], ["Y", 0.3428, 0.6472, 0.7773], ["O", 0.942, 0.6916, 0.6872], ["Y", 0.351, 0.3403, 0.6079], ["O", 0.3003, 0.5026, 0.9482], ["Y", 0.9902, 0.0263, 0.8103], ["O", 0.9796, 0.6716, 0.6035], ["Y", 0.1694, 0.3179, 0.7562], ["Y", 0.8599, 0.2983, 0.801], ["Be", 0.2969, 0.5687, 0.6776], ["Be", 0.0465, 0.6359, 0.6524], ["O", 0.4013, 0.4939, 0.648], ["Y", 0.4182, 0.7771, 0.8892], ["Y", 0.8271, 0.7865, 0.7348], ["O", 0.1195, 0.6212, 0.9828], ["O", 0.705, 0.5122, 0.96], ["Y", 0.2975, 0.4203, 0.8519], ["O", 0.4668, 0.4501, 0.4751], ["O", 0.2511, 0.4913, 0.5634], ["O", 0.7262, 0.4333, 0.8252], ["O", 0.2233, 0.4544, 0.7017], ["O", 0.2601, 0.1029, 0.74], ["O", 0.984, 0.9382, 0.7434], ["O", 0.4845, 0.2965, 0.9629], ["Y", 0.8649, 0.136, 0.5299], ["O", 0.2768, 0.0611, 0.9541], ["O", 0.7692, 0.9505, 0.957], ["Y", 0.3923, 0.0162, 0.6192], ["O", 0.6667, 0.8856, 0.7641], ["O", 0.6677, 0.7053, 0.6954], ["O", 0.0923, 0.4714, 0.8731], ["O", 0.8481, 0.7005, 0.7984], ["O", 0.7576, 0.2735, 0.7412], ["O", 0.3602, 0.1226, 0.5582], ["Y", 0.7409, 0.7625, 0.917], ["Y", 0.0705, 0.1577, 0.6389], ["O", 0.8031, 0.0945, 0.8049], ["O", 0.9888, 0.808, 0.5321], ["Y", 0.493, 0.2169, 0.5163], ["O", 0.2859, 0.1661, 0.6498], ["O", 0.5335, 0.2117, 0.6331], ["O", 0.6902, 0.1688, 0.5603], ["O", 0.4802, 0.7383, 0.5532], ["O", 0.0659, 0.9643, 0.6642], ["O", 0.7744, 0.7707, 0.4807], ["O", 0.3121, 0.7283, 0.4843], ["O", 0.367, 0.6215, 0.851], ["O", 0.5584, 0.0311, 0.6915], ["O", 0.9693, 0.4275, 0.7606], ["Y", 0.4072, 0.561, 0.5309], ["Be", 0.5887, 0.7978, 0.5785], ["O", 0.18, 0.9481, 0.818], ["Y", 0.4555, 0.1723, 0.9048], ["O", 0.4671, 0.004, 0.4838], ["Y", 0.0573, 0.4536, 0.5761], ["O", 0.6242, 0.1205, 0.9892], ["O", 0.5038, 0.3797, 0.5599], ["Be", 0.112, 0.4113, 0.6782], ["O", 0.3931, 0.6521, 0.7097], ["O", 0.1518, 0.2825, 0.5927], ["O", 0.6227, 0.1472, 0.4535]]}, "structure_after_r2scan": {"lattice_angstrom": [[10.88, 0.0, 0.0], [0.0, 10.88, 0.0], [0.0, 0.0, 31.35]], "sites_fractional": [["Si", 0.0198, 0.0312, 0.4334], ["Si", 0.2406, 0.2308, 0.4351], ["Si", 0.0138, 0.5299, 0.4379], ["Si", 0.2408, 0.7171, 0.4378], ["Si", 0.5225, 0.0312, 0.436], ["Si", 0.7332, 0.2432, 0.4338], ["Si", 0.5189, 0.5127, 0.43], ["Si", 0.7224, 0.725, 0.4349], ["Si", 0.1244, 0.3793, 0.3961], ["Si", 0.3784, 0.1265, 0.3902], ["Si", 0.1317, 0.8745, 0.3968], ["Si", 0.3743, 0.6218, 0.3891], ["Si", 0.6295, 0.3769, 0.3881], ["Si", 0.8732, 0.1291, 0.3908], ["Si", 0.6244, 0.8787, 0.3943], ["Si", 0.874, 0.629, 0.3917], ["Si", 0.002, 0.2552, 0.3486], ["Si", 0.2509, 0.9976, 0.3485], ["Si", 0.0028, 0.7545, 0.3492], ["Si", 0.2472, 0.4969, 0.3476], ["Si", 0.5011, 0.2516, 0.3463], ["Si", 0.7498, 0.9987, 0.348], ["Si", 0.4994, 0.7541, 0.3481], ["Si", 0.7554, 0.5026, 0.3464], ["Si", 0.125, 0.125, 0.3037], ["Si", 0.375, 0.375, 0.3037], ["Si", 0.125, 0.625, 0.3037], ["Si", 0.375, 0.875, 0.3037], ["Si", 0.625, 0.125, 0.3037], ["Si", 0.875, 0.375, 0.3037], ["Si", 0.625, 0.625, 0.3037], ["Si", 0.875, 0.875, 0.3037], ["Si", 0.0, 0.0, 0.2603], ["Si", 0.25, 0.25, 0.2603], ["Si", 0.0, 0.5, 0.2603], ["Si", 0.25, 0.75, 0.2603], ["Si", 0.5, 0.0, 0.2603], ["Si", 0.75, 0.25, 0.2603], ["Si", 0.5, 0.5, 0.2603], ["Si", 0.75, 0.75, 0.2603], ["Si", 0.125, 0.375, 0.2169], ["Si", 0.375, 0.125, 0.2169], ["Si", 0.125, 0.875, 0.2169], ["Si", 0.375, 0.625, 0.2169], ["Si", 0.625, 0.375, 0.2169], ["Si", 0.875, 0.125, 0.2169], ["Si", 0.625, 0.875, 0.2169], ["Si", 0.875, 0.625, 0.2169], ["Si", 0.0, 0.25, 0.1735], ["Si", 0.25, 0.0, 0.1735], ["Si", 0.0, 0.75, 0.1735], ["Si", 0.25, 0.5, 0.1735], ["Si", 0.5, 0.25, 0.1735], ["Si", 0.75, 0.0, 0.1735], ["Si", 0.5, 0.75, 0.1735], ["Si", 0.75, 0.5, 0.1735], ["Si", 0.125, 0.125, 0.1301], ["Si", 0.375, 0.375, 0.1301], ["Si", 0.125, 0.625, 0.1301], ["Si", 0.375, 0.875, 0.1301], ["Si", 0.625, 0.125, 0.1301], ["Si", 0.875, 0.375, 0.1301], ["Si", 0.625, 0.625, 0.1301], ["Si", 0.875, 0.875, 0.1301], ["Si", 0.0026, 0.9974, 0.0844], ["Si", 0.2487, 0.2521, 0.0845], ["Si", 0.0055, 0.4946, 0.0853], ["Si", 0.2463, 0.7539, 0.0846], ["Si", 0.5012, 0.9969, 0.0882], ["Si", 0.754, 0.2454, 0.0884], ["Si", 0.4969, 0.5021, 0.086], ["Si", 0.7515, 0.7469, 0.0865], ["Si", 0.1274, 0.3729, 0.036], ["Si", 0.3791, 0.1224, 0.045], ["Si", 0.1247, 0.8778, 0.036], ["Si", 0.3684, 0.6245, 0.041], ["Si", 0.6291, 0.373, 0.0474], ["Si", 0.8723, 0.1202, 0.0424], ["Si", 0.6204, 0.8672, 0.0442], ["Si", 0.8757, 0.6199, 0.0438], ["Si", 0.9725, 0.2619, 0.9971], ["Si", 0.2846, 0.988, 0.9966], ["Si", 0.0071, 0.7249, 0.9971], ["Si", 0.2289, 0.5292, 0.992], ["Si", 0.5284, 0.2283, 0.0058], ["Si", 0.7221, 0.0102, 0.0022], ["Si", 0.4773, 0.7672, 0.9989], ["Si", 0.7694, 0.4719, 0.0028], ["Y", 0.4983, 0.4825, 0.934], ["Y", 0.358, 0.8834, 0.5277], ["O", 0.9945, 0.0584, 0.88], ["O", 0.5609, 0.9281, 0.6022], ["O", 0.9868, 0.2857, 0.5228], ["Y", 0.3054, 0.1082, 0.8077], ["Y", 0.5127, 0.3499, 0.8028], ["Y", 0.1776, 0.9877, 0.8921], ["O", 0.0261, 0.219, 0.809], ["Be", 0.1148, 0.8251, 0.8079], ["Y", 0.0465, 0.2605, 0.8855], ["O", 0.4469, 0.3614, 0.8771], ["Y", 0.987, 0.6156, 0.7697], ["Be", 0.8819, 0.3872, 0.5064], ["O", 0.9505, 0.503, 0.4845], ["O", 0.3121, 0.8857, 0.6743], ["O", 0.0128, 0.7757, 0.8368], ["O", 0.3116, 0.323, 0.7983], ["O", 0.6107, 0.1025, 0.8897], ["Y", 0.7812, 0.4639, 0.8904], ["O", 0.2013, 0.6679, 0.65], ["O", 0.2619, 0.8635, 0.5968], ["Y", 0.6839, 0.3552, 0.5944], ["Y", 0.8365, 0.6703, 0.5349], ["Y", 0.5371, 0.5144, 0.7026], ["O", 0.1678, 0.9499, 0.519], ["O", 0.1332, 0.7582, 0.765], ["O", 0.9343, 0.7508, 0.9526], ["Y", 0.8049, 0.0862, 0.9045], ["O", 0.7879, 0.295, 0.479], ["Y", 0.0513, 0.6659, 0.9001], ["Y", 0.1796, 0.9333, 0.7284], ["O", 0.3545, 0.8537, 0.7641], ["Y", 0.1639, 0.1526, 0.5284], ["Y", 0.6009, 0.9797, 0.8344], ["O", 0.125, 0.6263, 0.4494], ["O", 0.5235, 0.7156, 0.9519], ["O", 0.8731, 0.3733, 0.9856], ["O", 0.5043, 0.548, 0.7751], ["Y", 0.8568, 0.3626, 0.6911], ["O", 0.9997, 0.1996, 0.9515], ["Y", 0.7866, 0.661, 0.6478], ["O", 0.2385, 0.1915, 0.8728], ["O", 0.9575, 0.9981, 0.4804], ["O", 0.3816, 0.9791, 0.867], ["O", 0.2998, 0.2485, 0.4827], ["Y", 0.6275, 0.6327, 0.8215], ["Be", 0.8658, 0.7669, 0.8423], ["O", 0.8033, 0.8962, 0.8631], ["O", 0.8317, 0.4564, 0.5524], ["Y", 0.0578, 0.8743, 0.5938], ["O", 0.8476, 0.6525, 0.8779], ["Be", 0.0386, 0.9031, 0.5072], ["O", 0.8287, 0.235, 0.6339], ["Y", 0.3946, 0.2228, 0.6986], ["O", 0.5811, 0.7967, 0.8632], ["Be", 0.2673, 0.7905, 0.6409], ["O", 0.5406, 0.3208, 0.7323], ["O", 0.2004, 0.7961, 0.9046], ["Y", 0.6477, 0.1055, 0.7437], ["O", 0.1256, 0.1338, 0.4485], ["O", 0.5048, 0.1387, 0.797], ["O", 0.6177, 0.6192, 0.4451], ["O", 0.8457, 0.2789, 0.8775], ["O", 0.7878, 0.9738, 0.6836], ["Y", 0.6742, 0.0789, 0.6325], ["O", 0.9956, 0.0637, 0.5741], ["O", 0.3808, 0.8754, 0.9838], ["O", 0.0385, 0.4843, 0.639], ["O", 0.7101, 0.7275, 0.5861], ["Y", 0.481, 0.8422, 0.7131], ["O", 0.1565, 0.5175, 0.7983], ["O", 0.0541, 0.2992, 0.6905], ["O", 0.7085, 0.4746, 0.6555], ["Be", 0.9273, 0.9789, 0.6948], ["O", 0.611, 0.5687, 0.8868], ["Y", 0.3085, 0.6481, 0.7731], ["O", 0.9006, 0.6649, 0.7086], ["Y", 0.3471, 0.3327, 0.6034], ["O", 0.2995, 0.5085, 0.9466], ["Y", 0.9491, 0.0162, 0.813], ["O", 0.9689, 0.7021, 0.6157], ["Y", 0.1319, 0.338, 0.7602], ["Y", 0.8384, 0.2948, 0.7997], ["Be", 0.2851, 0.5657, 0.6806], ["Be", 0.0663, 0.6263, 0.6408], ["O", 0.3779, 0.4395, 0.6622], ["Y", 0.3966, 0.7772, 0.8907], ["Y", 0.784, 0.8158, 0.7356], ["O", 0.1136, 0.6242, 0.9792], ["O", 0.7043, 0.5124, 0.9579], ["Y", 0.2628, 0.4489, 0.855], ["O", 0.4664, 0.449, 0.4726], ["O", 0.2543, 0.4888, 0.5608], ["O", 0.7049, 0.4355, 0.8228], ["O", 0.1876, 0.4904, 0.7105], ["O", 0.2468, 0.1305, 0.7407], ["O", 0.9567, 0.9484, 0.743], ["O", 0.4785, 0.2914, 0.962], ["Y", 0.8577, 0.1344, 0.5278], ["O", 0.2691, 0.0591, 0.9513], ["O", 0.7584, 0.9487, 0.9564], ["Y", 0.3845, 0.0195, 0.6234], ["O", 0.6242, 0.9078, 0.7637], ["O", 0.6421, 0.7122, 0.6961], ["O", 0.0751, 0.4648, 0.8866], ["O", 0.8094, 0.7151, 0.7969], ["O", 0.7885, 0.2356, 0.7342], ["O", 0.3587, 0.1202, 0.5577], ["Y", 0.7219, 0.7667, 0.9177], ["Y", 0.0546, 0.1695, 0.6362], ["O", 0.765, 0.1009, 0.8074], ["O", 0.9838, 0.8022, 0.5344], ["Y", 0.4953, 0.2128, 0.5161], ["O", 0.2711, 0.1697, 0.6465], ["O", 0.5292, 0.2237, 0.6304], ["O", 0.6816, 0.1723, 0.5575], ["O", 0.4798, 0.7357, 0.5538], ["O", 0.0407, 0.9809, 0.664], ["O", 0.7727, 0.7657, 0.4806], ["O", 0.3156, 0.7319, 0.4828], ["O", 0.3524, 0.63, 0.8464], ["O", 0.5149, 0.0496, 0.6898], ["O", 0.9389, 0.4254, 0.7569], ["Y", 0.4087, 0.5608, 0.5277], ["Be", 0.5843, 0.7968, 0.5808], ["O", 0.1531, 0.9613, 0.8127], ["Y", 0.427, 0.1693, 0.9062], ["O", 0.4667, 0.0038, 0.4833], ["Y", 0.0612, 0.4401, 0.5666], ["O", 0.6272, 0.1234, 0.9887], ["O", 0.503, 0.3849, 0.5581], ["Be", 0.105, 0.4275, 0.6778], ["O", 0.3847, 0.6476, 0.7062], ["O", 0.1491, 0.2764, 0.5862], ["O", 0.6207, 0.1467, 0.4516]]}, "definitions": "The barrier for holes is the channel's valence edge less the insulator's, and that for electrons is the insulator's conduction edge less the channel's. By our own rule, the glass's valence edge passes over one filled level for every 20 anions, which in oxides usually puts it 0.2 to 0.7 eV under the highest, and with nitrogen can put it further. Its conduction edge passes over up to as many empty levels that are spread over fewer than ten atoms.", "run_times": ["r²SCAN and HSE06 on the channel's crystal in our DFT code (8 atoms): 26 s on 16 vCPUs (Intel Xeon).", "melt, quench and vibrations of the glass with PET-MAD, 6 runs (108 atoms): 1,020 to 1,304 s each on 4 vCPUs (Intel Xeon).", "r²SCAN relaxation of the glass in our DFT code, 6 runs (108 atoms): 261 to 373 s each on 16 vCPUs (Intel Xeon).", "levels of the glass in our DFT code, once with HSE06 and twice with dielectric-dependent PBE0, 6 runs (108 atoms): 363 to 672 s each on 16 vCPUs (AMD EPYC, Intel Xeon).", "melt and quench of the insulator on the channel with PET-MAD, 10 runs (224 atoms): 457 to 1,661 s each on 16 vCPUs (AMD EPYC, Intel Xeon).", "r²SCAN relaxation of the stack in our DFT code, 10 runs (224 atoms): 122 to 315 s each on 16 vCPUs (AMD EPYC, Intel Xeon)."]}